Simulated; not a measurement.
{"formula": "Ca2SbAs2", "space_group": "P4/mbm", "property": "band gap", "method": {"name": "HSE06, without phonons or spin–orbit coupling, but for the values that name the coupling", "program": "dft", "known_error": "In our tests HSE06 closed several narrow gaps, of up to 0.3 eV, and an optical one of 0.75 eV. A zero can also be false where the real crystal has a lower symmetry."}, "values": {"band_gap_eV": 0.0, "band_gap_with_spin_orbit_eV": 0.0}, "structure": {"cell": {"a": 7.816, "c": 4.018}, "sites": [["Ca", "4g", 0.1491, 0.6491, 0], ["Sb", "2b", 0, 0, 0.5], ["As", "4h", 0.3405, 0.8405, 0.5]], "relaxed_in": "r²SCAN+rVV10", "starting_structure": "a calculated one from the Alexandria database"}, "ground_state": {"method": "r²SCAN+rVV10", "program": "dft", "energy_above_hull_meV_per_atom": 104, "band_gap_eV": 0.0, "band_gap_with_spin_orbit_eV": 0.0, "magnetic_order": "none"}, "notes_on_the_results": {"notes": ["When HSE06 is made self-consistent with spin–orbit coupling, there is still no gap."]}, "run_times": {"this_property": ["HSE06 single point with band energies (10 atoms, 64 k-points, bands at 6 k-points): 20 s on 16 vCPUs (AMD EPYC).", "r²SCAN+SOC single point with band energies (10 atoms, 108 k-points, with a search for the band edges over many further k-points): 8 s on 16 vCPUs (AMD EPYC).", "HSE06+SOC single point with band energies (10 atoms, 64 k-points, bands at 4 k-points): 91 s on 32 vCPUs (AMD EPYC).", "r²SCAN single point, 2 runs (10 atoms): 11 s (32 k-points) and 22 s (350 k-points) on 4 vCPUs (Intel Xeon).", "r²SCAN single point with band energies (10 atoms, 180 k-points, bands at 109 k-points): 7 s on 16 vCPUs (AMD EPYC).", "Together these used 60 vCPU-minutes."]}}